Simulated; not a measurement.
{"formula": "Sr6BiAl(BO3)6", "space_group": "R-3", "property": "vacancy", "of": {"defect": "Sr vacancy", "charge": 0}, "method": {"name": "r²SCAN supercell, relaxed in a fixed cell", "program": "dft", "known_error": "In 25 pure metals the vacancy's energy was 0.3 eV from the measured one on average and up to 1.1 eV off, and five vacancies other than O's in compounds with a gap were 0.2 to 1.1 eV too low; no alloy or metallic compound was checked, and of magnetic compounds only two oxides, whose O vacancies were 0.3 and 0.9 eV too high."}, "notes": ["It is in a supercell of 128 atoms that repeats every 12.2 Å.", "In the compound the chemical potential of Sr is at most its element's, and wherever it is lower, the vacancy costs less by as much.", "Only the neutral defect was calculated, though in a crystal with a gap a charged one may cost less.", "The values leave out spin–orbit coupling.", "The remaining notes are on the crystal's structure and ground state.", "With spin–orbit coupling a gap in r²SCAN is usually too narrow, so it needn't be nearer the real one than the gap without."], "caution": "Some of these results are doubtful; see the notes after them.", "values": {"formation_energy_with_its_atom_put_in_its_element_eV": 8.94, "element_as": "fcc Sr (space group Fm-3m, ferromagnetic in r²SCAN, unlike the real metal; the moments lower that metal by about 8 meV per Sr atom)", "change_of_net_moment_muB": 0.0}, "structure": {"cell": {"a": 12.234, "c": 9.146}, "sites": [["Sr", "18f", 0.0419, 0.472, 0.3039], ["Bi", "3a", 0, 0, 0], ["Al", "3b", 0, 0, 0.5], ["B", "18f", 0.0572, 0.1914, 0.2471], ["O", "18f", 0.0073, 0.2619, 0.1965], ["O", "18f", 0.0322, 0.866, 0.1572], ["O", "18f", 0.0386, 0.1485, 0.3896]], "relaxed_in": "r²SCAN", "starting_structure": "a calculated one from the Materials Cloud three-dimensional crystals database, as copied in the data set Massive Atomic Diversity"}, "ground_state": {"method": "r²SCAN", "program": "dft", "energy_above_hull_meV_per_atom": 0, "magnetic_order": "none"}, "notes_on_the_results": {"notes": ["With no atom moved, it would take 10.95 eV in a run without spin, and perhaps far less with spin.", "Relaxing moves the nearest atoms: 9 O by 0.01 to 0.30 Å outwards; 2 B by 0.01 Å outwards on average. The only distance that shortens by 0.4 Å or more, to under 3.6 Å, is O–O, from 3.43 to 3.03 Å.", "The crystal's gap in r²SCAN is 4.77 eV, and the vacancy leaves 2.0 empty states in it, about 1.0 eV above the valence band.", "Many real oxides, nitrides and halides trap a hole on one or two anions beside a cation's vacancy, and a functional without exact exchange tends to spread it. So such a vacancy's empty levels may lie much deeper in the gap, and nothing here shows that it is a shallow acceptor.", "A learned potential (PET-OMat) gave DFT its first guess, and found no other low minimum by pushing the atoms around this vacancy. From the undistorted crystal, DFT reached the same energy. Four further starting structures for DFT had a new bond between two of the vacancy's anions. Those gave no clearly lower form. Also relaxed: the same site from a starting structure with bonded anions, 1.76 eV higher (its largest move is O's 0.86 Å and its shortest new contact is B–O at 1.45 Å).", "The remaining notes are on the crystal's structure and ground state.", "Without spin–orbit coupling, a wide gap in r²SCAN of an oxide of Bi is typically within about 10% of the measured edge of absorption."]}, "run_times": {"this_property": ["The learned potential PET-OMat, relaxations of a supercell with a vacancy (127 atoms, 1 defect position): 94 s on 16 vCPUs (Intel Xeon).", "r²SCAN relaxation in a fixed cell, 7 runs (4 k-points): from 43 s (128 atoms, 7 steps) to 2.1 min (127 atoms, 15 steps) on 16 vCPUs, summing to 10 min.", "r²SCAN single point, 15 runs: from 9 s (32 atoms, 4×4×4 k-mesh) to 88 s (127 atoms, 4 k-points, spin-polarised) on 16 vCPUs, summing to 14 min.", "r²SCAN single point (32 atoms, 16 k-points): 16 s on 4 vCPUs (Intel Xeon).", "Together these used 6.8 vCPU-hours.", "Its runs, timed or not, include those on the perfect crystal, but not any shared ones behind its element's energy."]}}